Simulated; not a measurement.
{"step": "Al(CH3)Cl2* → AlCl2* + CH3*", "face": "NiAl(100)", "about": "Part of a network of reactions for the thermal atomic layer deposition of NiAl on itself. The slab was cut from the crystal at rev-vdW-DF2's lattice (a = 2.881 Å), and is 8.6 Å thick, with its lowest 57% of atoms held and Al outermost. In rev-vdW-DF2 its surface energy is 26% above that of the lowest face that was tried, (110), at chemical potentials midway between those of the film's equilibria with its two neighbouring solids. In rev-vdW-DF2's tests of this slab with Cl, CO and an adatom, a finer k-mesh than the energies' moved an energy of adsorption by up to 0.02 eV (1.4%), a wider cell (where the site was the same) by 0.007 eV (0.4%), and more held layers by 0.03 eV (1.9%), where the percentages are of those energies' mean size.", "method": "Plane-wave PAW DFT in our DFT code. rev-vdW-DF2 made the structures and vibrations, from starts that learned potentials proposed, and r²SCAN+rVV10, optB88-vdW and RPBE are single points on those structures. optB88-vdW is close kin to rev-vdW-DF2, so their agreement shows little, and RPBE has no dispersion, so it binds large fragments too weakly. A star marks what is adsorbed. Each fragment is alone in its cell on a clean face, where a film that grows is crowded and rough. Energies are electronic, with no zero-point energy unless they say so. The slab is Al48Ni36, with its lowest 48 atoms held, in a cell of 1.00 nm² by 25 Å, with a dipole correction. Its k-mesh is 2×2 shifted for structures and 3×3 shifted for energies, which are extrapolated from a Gaussian smearing of 0.2 eV. Each energy had a search for lower electronic states. rev-vdW-DF2's also tested for a magnet, and the other methods have spin only where it found one. Wavenumbers are with the slab held still, so by the reduced mass the stretch of a bond to one of its atoms is too low, by up to about half where that atom is much the lighter. Reactants and products are each at their lowest found, and apart, from runs that aren't among those timed here. Free molecules and solids were relaxed in rev-vdW-DF2 too, in cells and meshes of their own, and each method has one cutoff for them and the slab. Atoms count as bonded within 1.22 times the sum of their covalent radii plus 0.1 Å, and hollows of different stacking aren't told apart.", "search": "The learned potential PET-MAD began 18 scans and 40 guesses with the bonds half made, and refined the lowest, which it also tried at 24 other places. Another learned potential climbed from 32 copies of the lowest tops. DFT tried 3 of the lowest paths, and a lower one may exist. Moves between sites and conformers are taken to be faster than the step. One calculator jumped between all these structures, which is the likely cause of any warning on its trajectory's energy.", "known_errors": ["Against 15 barriers of small molecules on Ru, Rh, Ir and NiAl, derived from measurements (three are those of functionals that match molecular beams, one of them RPBE), the mean absolute error was 0.41 eV (46% of the mean size) in rev-vdW-DF2, 0.50 (55%) in r²SCAN+rVV10, 0.35 (39%) in optB88-vdW and 0.16 (18%) in RPBE. On average rev-vdW-DF2 put the 7 from the gas 0.56 eV (77%) too low, the 5 splittings on the surface 0.29 eV (31%) too low and the 3 recombinations 0.28 eV (22%) too high. In rev-vdW-DF2, 29 differences between them of over 0.2 eV (0.87 on average) were 58% off, and 86% had the right sign. So rev-vdW-DF2 missed our pass mark (0.2 eV and 25%, with differences under 50% off and 85% right in sign). RPBE met it. Trends between faces are barely tested. No measured case had a halogen, a precursor or a large ligand, or was on Mo or a silicide.", "In all 26 whole reactions that were checked against tabulated enthalpies (of metal halides, carbonyls and RuO₄), all four methods put the way from the gaseous precursor to the film too far uphill, by a mean 1.6 to 1.9 eV a molecule (47% to 57% of the mean size). Their spread doesn't show this error, and how it's shared among the steps is unknown.", "A random 162 steps were searched again on PET-MAD alone, about three times as hard and from another seed. In rev-vdW-DF2 its top was over 0.1 eV lower (about 14% of a typical barrier) in 24, and that much higher in 11. Only 10 of the lower ones were converged saddles that lead to the products, and those were at most 0.5 eV lower.", "As a test of the program alone, VASP made r²SCAN+rVV10 single points on the same structures for 1099 steps of smaller fragments without spin. Its barriers differed from our DFT code's by a mean 0.004 eV (0.6% of their mean size), and by at most 0.03."], "outcome": "The top is a saddle that was converged on DFT's forces, with a negative curvature along its mode. DFT relaxations from its two sides gave the structures before and after it. Those could stop at 0.05 eV/Å, so either may be a shelf and no true minimum.", "top_above_the_reactants_eV": {"rev-vdW-DF2": 0.62, "r²SCAN+rVV10": 0.64, "optB88-vdW": 0.63, "RPBE": 0.64, "range": "0.02 eV, 3% of their mean size (0.02 eV without RPBE)"}, "top_above_the_free_molecule_eV": {"rev-vdW-DF2": -1.96, "r²SCAN+rVV10": -2.11, "optB88-vdW": -2.0, "RPBE": -1.07, "range": "1.04 eV, 58% of their mean size (0.15 eV without RPBE)", "signs": "agree"}, "reaction_energy_eV": {"rev-vdW-DF2": 0.14, "r²SCAN+rVV10": 0.19, "optB88-vdW": 0.15, "RPBE": 0.04, "range": "0.15 eV, 115% of their mean size (0.05 eV without RPBE)", "signs": "agree"}, "rates": {"about": "By transition-state theory, at kT/h over the highest in free energy of the top and the two sides, with no tunnelling, diffusion or count of equivalent paths. Where two fragments meet, a constant is per site, and is to be multiplied by both coverages. The adsorbate's atoms vibrate harmonically on a rigid slab, with imaginary modes and those under 50 cm⁻¹ raised to that, which understates the entropy of what is loosely bound.", "°C": [200, 300, 400], "forward": {"rev-vdW-DF2_zero_point_change_to_the_top_eV": -0.03, "rev-vdW-DF2_prefactor_over_the_top_at_300_°C_per_s": "1.5e+12", "log10_rate_constant_per_s": {"rev-vdW-DF2": [5.9, 7.0, 7.8], "r²SCAN+rVV10": [5.7, 6.8, 7.6], "optB88-vdW": [5.7, 6.9, 7.7], "RPBE": [5.7, 6.8, 7.6], "range": [0.2, 0.2, 0.2], "range_without_RPBE": [0.2, 0.2, 0.2]}}, "backward": {"rev-vdW-DF2_zero_point_change_to_the_top_eV": -0.01, "rev-vdW-DF2_prefactor_over_the_top_at_300_°C_per_s": "4.3e+11", "log10_rate_constant_per_s": {"rev-vdW-DF2": [6.8, 7.6, 8.2], "r²SCAN+rVV10": [7.0, 7.8, 8.4], "optB88-vdW": [6.6, 7.5, 8.1], "RPBE": [5.4, 6.5, 7.2], "range": [1.6, 1.3, 1.2], "range_without_RPBE": [0.4, 0.3, 0.3]}}, "from_the_gas": {"about": "Of an ideal gas that is trapped at every collision, and then either leaves or takes this step, on 15 sites a nm².", "collisions_per_site_and_s_at_10_Pa": [7600.0, 6900.0, 6400.0], "log10_chance_per_collision": {"rev-vdW-DF2": [0.0, 0.0, 0.0], "r²SCAN+rVV10": [0.0, 0.0, 0.0], "optB88-vdW": [0.0, 0.0, 0.0], "RPBE": [0.0, 0.0, 0.0], "range": [0.0, 0.0, 0.0], "range_without_RPBE": [0.0, 0.0, 0.0]}}}, "in_rev-vdW-DF2": {"apart": {"Al(CH3)Cl2*": "Al to 1 Al; Cl to 1 Al (×2)", "AlCl2*": "Al to 2 Al; Cl to 1 Al", "CH3*": "C to 1 Al"}, "along_the_path": {"before": {"eV_against_the_top_on_the_structures_mesh": -0.02, "parting_Al1–C2_Å": 2.21, "bonded": "Al to 2 Al; C to 1 Al; Cl to 1 Al"}, "top": {"eV_against_the_top_on_the_structures_mesh": 0.0, "parting_Al1–C2_Å": 2.49, "bonded": "Al to 1 Al; C to 1 Al; Cl to 1 Al"}, "after": {"eV_against_the_top_on_the_structures_mesh": -0.39, "parting_Al1–C2_Å": 4.3, "bonded": "Al to 2 Al; C to 1 Al; Cl to 1 Al"}}, "at_the_top": {"bonds_to_the_slab_Å": {"Al1–Al(s)": [2.5], "C2–Al(s)": [2.05], "Cl7–Al(s)": [2.38]}, "own_bonds_Å": {"Al1–C2": 2.49, "C2–H3": 1.11, "C2–H4": 1.1, "C2–H5": 1.11, "Al1–Cl6": 2.12, "Al1–Cl7": 2.35}, "bader_charge_e": -1.44, "bader_charges_e": {"Al1": 1.06, "C2": -0.81, "H3": -0.04, "H4": 0.02, "H5": 0.03, "Cl6": -0.81, "Cl7": -0.89}, "work_function_eV": {"clean": 4.22, "with_it": 4.62}, "largest_move_of_a_slab_atom_Å": 0.2, "wavenumbers_cm-1": "50i 51 63 84 105 139 182 185 201 236 303 400 472 526 614 1187 1370 1410 2834 2877 2963", "structure_Å": "Al1 0.00 0.00 2.38; C2 1.10 2.23 2.23; H3 1.65 1.46 2.82; H4 0.19 2.52 2.79; H5 1.78 3.09 2.36; Cl6 -0.66 0.08 4.40; Cl7 1.83 -1.47 2.40; Al(s) -0.70 -0.15 -0.01; Al(s) 0.98 2.18 0.18; Al(s) 1.79 -1.71 0.03"}}, "notes": ["No barrier was sought between the gas and its adsorbed state."], "run_times": ["a search for a fragment's poses with the learned potential PET-MAD (91 atoms): 399 s on 16 vCPUs (AMD EPYC).", "a search for a step's saddles with the learned potential PET-MAD (91 atoms): 1,074 s on 16 vCPUs (AMD EPYC).", "rev-vdW-DF2 search for a saddle and its ends in our DFT code, with the learned potential PET-MAD choosing the steps, 2 runs (91 atoms): 298 to 714 s each on 16 vCPUs (AMD EPYC, Intel Xeon).", "rev-vdW-DF2 relaxation of a slab in our DFT code (84 atoms): 53 s on 16 vCPUs (Intel Xeon).", "rev-vdW-DF2 single point on a slab in our DFT code, with a search for lower electronic states, 3 runs (84 to 91 atoms): 25 to 516 s each on 16 vCPUs (AMD EPYC, Intel Xeon).", "r²SCAN+rVV10 single point on a slab in our DFT code, with a search for lower electronic states, 2 runs (84 to 91 atoms): 97 to 214 s each on 16 vCPUs (AMD EPYC, Intel Xeon).", "optB88-vdW single point on a slab in our DFT code, with a search for lower electronic states, 2 runs (84 to 91 atoms): 37 to 55 s each on 16 vCPUs (AMD EPYC, Intel Xeon).", "RPBE single point on a slab in our DFT code, with a search for lower electronic states, 2 runs (84 to 91 atoms): 58 to 81 s each on 16 vCPUs (Intel Xeon).", "searches for saddles and their ends with a learned potential, and not DFT (91 atoms): 15 s on one shared H100.", "rev-vdW-DF2 force constants of an adsorbate by finite differences in our DFT code, 2 runs (91 atoms): 218 to 273 s each on 16 vCPUs (AMD EPYC)."]}